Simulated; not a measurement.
{"formula": "CoMnO4", "space_group": "Pmc2_1", "property": "relaxed structure and formation energy", "method": {"name": "r²SCAN+U+rVV10 (U = 2.3 eV on Co and 1.7 eV on Mn)", "program": "dft", "known_error": "On oxides and halides with a U in our tests, it missed measured formation enthalpies by 0.03 eV per atom and volumes by 2% on average. Its competing phases and elements may have used any of our builds. Put on one zero, their energies agreed within 0.13 meV per atom in nine of ten, but about one magnetic run in fifty ended in another state."}, "notes": ["A learned potential took the relaxation's first steps, and DFT finished it. No distortion of lower symmetry was looked for, except any that an order of spins or orbitals brings, so the crystal may be unstable against one.", "The hull is built from a list of measured and predicted phases of these elements, in the same method. Most of those were relaxed by a learned potential and then loosely by DFT, which in a few left the potential's cell as it was.", "The energies of the metals with a U, and of O₂, F₂ and Cl₂, each have a shift that is fitted to measured formation enthalpies.", "A label such as O1 counts that element's sites, in the structure's order.", "The formation energy is relative to Co's fitted energy, Mn's fitted energy and O₂'s fitted energy.", "In our tests on oxides, the gap in r²SCAN with a U missed measured ones by 0.5 eV on average, and was about as often too wide as too narrow.", "r²SCAN+U+rVV10 can choose the wrong magnetic order, or give one to a crystal that really has none."], "caution": "Some of these results are doubtful; see the notes after them.", "structure": {"cell": {"a": 2.845, "b": 4.896, "c": 8.76}, "sites": [["Co", "2a", 0, 0.1686, 0], ["Mn", "2b", 0.5, 0.3313, 0.5002], ["O", "2a", 0, 0.162, 0.3923], ["O", "2a", 0, 0.4992, 0.1081], ["O", "2b", 0.5, 0.0054, 0.107], ["O", "2b", 0.5, 0.3321, 0.8929]], "relaxed_in": "r²SCAN+U+rVV10 (U = 2.3 eV on Co and 1.7 eV on Mn)", "before_relaxation": {"source": "a calculated one from the Materials Project", "space_group": "P2_1", "cell": {"a": 2.899, "b": 9.915, "c": 4.978, "beta": 90.05}, "sites": [["Co", "2a", 0.125, 0, 0.3751], ["Mn", "2a", 0.375, 0.4999, 0.125], ["O", "2a", 0.1251, 0.0963, 0.0468], ["O", "2a", 0.1249, 0.9038, 0.7031], ["O", "2a", 0.3752, 0.4048, 0.7855], ["O", "2a", 0.3749, 0.5951, 0.4644]]}}, "values": {"formation_energy_eV_per_atom": -1.282, "energy_above_hull_meV_per_atom": 145, "band_gap_eV": 1.48, "gap_is_direct": false, "least_direct_gap_eV": 1.51, "density_g_per_cm3": 4.84, "volume_Å3_per_atom": 10.17, "magnetic_order": "ferromagnetic", "kind_of_order_is_decided_in_this_method": true, "net_moment_μB_per_formula_unit": 4.0, "dimensions_of_bonding": 2, "is_polar": true, "nearest_neighbours_Å": {"Co–O": 1.87, "Mn–O": 1.9}, "neighbours": {"Co": "6 O (1 at 1.87 and 5 at 1.88 Å) [CoO₆ octahedron, angles 82 to 98°]", "Mn": "6 O at 1.90 Å [MnO₆ octahedron, angles 82 to 98°]", "O1": "1 Co at 1.87 Å and 2 Mn at 1.90 Å", "O2": "1 Co at 1.88 Å and 2 Mn at 1.90 Å", "O3": "2 Co at 1.88 Å and 1 Mn at 1.90 Å", "O4": "2 Co at 1.88 Å and 1 Mn at 1.90 Å"}, "shortest_distances_of_other_pairs_Å": {"Co–Mn": 2.83, "Co–Co": 2.85, "Mn–Mn": 2.85}, "lowest_mixture_of_other_formulas": [{"formula": "MnO2", "space_group": "P4_2/mnm", "share_of_atoms": 0.5, "formation_energy_eV_per_atom": -1.849, "structure_is_from": "the Materials Project"}, {"formula": "Co3O4", "space_group": "Fd-3m", "share_of_atoms": 0.389, "formation_energy_eV_per_atom": -1.294, "structure_is_from": "the Materials Project"}, {"formula": "O2", "share_of_atoms": 0.111}], "energy_above_that_mixture_meV_per_atom": 145}, "notes_on_the_results": {"notes": ["The crystal's relaxation moved far from the starting structure.", "The crystal's relaxation began in space group P2_1 with 12 atoms in the primitive cell, and ended within 0.03 Å of the higher symmetry of space group Pmc2_1.", "Through its 6 O, Co shares edges with 2 Co and 4 Mn. Through its 6 O, Mn shares edges with 4 Co and 2 Mn.", "The strongest bonds, judged by their lengths, form layers, and the shortest contact between those is O–O at 2.98 Å.", "Another structure of this formula, one from the Materials Project in space group Cmmm, lies 53 meV per atom below the crystal. That structure has a formation energy of −1.335 eV per atom and 8.8 Å³ per atom, and is listed with 6 atoms in its primitive cell. On its own mesh of k-points, that structure's gap is 0.1 eV in r²SCAN+U+rVV10 (a full calculation may find another magnetic order, and a gap that differs by about 1 eV).", "Occupations of the d shells' natural orbitals, out of 1 for each spin, with U = 2.3 eV on Co and 1.7 eV on Mn: Co, majority 1.00, 0.99 × 2, 0.59, 0.57 and minority 0.99 × 2, 0.42, 0.38, 0.13; Mn, majority 0.99 × 3, 0.51 × 2 and minority 0.33, 0.32, 0.11 × 2, 0.10.", "The electrons with a U may settle in several states, and this is the lowest that a search found in this cell.", "The band gap is indirect, from a point near k = (0.06, 0.36, 0) to the zone-boundary point k = (0, 0.5, 0). At their nearest, the two edges' k-points lie 0.22 Å⁻¹ apart. Both edges of the gap belong to the majority spin. The least direct gap within one spin lies at a point near k = (0, 0.43, 0). Here k is in the reciprocal axes of the conventional cell."]}, "run_times": {"relaxation_and_ground_state": ["r²SCAN+U+rVV10 single point, 6 runs (spin-polarised): from 9 s (24 atoms, 24 k-points, light settings) to 17 s (12 atoms, 120 k-points, light settings) on 16 vCPUs (AMD EPYC), summing to 72 s.", "r²SCAN+U+rVV10 single point, 44 runs: from 7 s (12 atoms, 60 k-points, spin-polarised, light settings) to 61 s (24 atoms, 60 k-points, spin-polarised, light settings) on 4 vCPUs, summing to 16 min.", "r²SCAN+U+rVV10 search for the lowest filling of the orbitals, 3 runs (12 atoms, spin-polarised, light settings): from 19 s to 2.9 min (both of those: 30 k-points) on 4 vCPUs, summing to 5.5 min.", "r²SCAN+U+rVV10 relaxation (12 atoms, 64 k-points, spin-polarised, 9 steps): 43 s on 4 vCPUs (Intel Xeon 6975P-C).", "r²SCAN+U+rVV10 relaxation, 6 runs (spin-polarised): from 9 s (12 atoms, 72 k-points, 2 steps) to 1.8 min (24 atoms, 40 k-points, 7 steps) on 16 vCPUs, summing to 4.6 min.", "r²SCAN+U+rVV10 relaxation, 3 runs (spin-polarised): from 4 s (12 atoms, 324 k-points, 2 steps) to 5 s (12 atoms, 72 k-points, 7 steps) on one H100 GPU, summing to 14 s.", "r²SCAN+U+rVV10 single point with band energies, 2 runs (12 atoms, 324 k-points, spin-polarised): 48 s (bands at 111 k-points) and 67 s (bands at 47 k-points) on 4 vCPUs (AMD EPYC).", "r²SCAN+U+rVV10 single point with band energies (12 atoms, 324 k-points, bands at 17 k-points, spin-polarised): 15 s on 16 vCPUs (AMD EPYC).", "Together these used 3.3 vCPU-hours and 14 s of an H100."]}}